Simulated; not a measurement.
{"material": "amorphous Hf₀.₇Nd₀.₃O₁.₈₅ on 4H-SiC", "family": "amorphous insulators on GaN and silicon carbide", "design": {"channel": "4H-SiC", "host": "Hf", "guest": "Nd", "share": 0.3, "nitrogen": 0}, "what": "one cell of amorphous Hf₀.₇Nd₀.₃O₁.₈₅", "formula": "Hf24Nd10O63", "method": "Quenched from the melt with the learned potential PET-MAD, which also gave the vibrations, and relaxed with its cell in r²SCAN (our DFT code). The gap with vibrations is from one snapshot, so its difference from the gap at rest is noisy. A gap is at Γ. It passes over one filled level for every 20 anions, and up to as many empty ones that are spread over fewer than ten atoms. The optical permittivity is from r²SCAN in VASP.", "check_against_measurements": {"summary": "Barriers for holes were compared with 18 photoemission values from three groups, mostly of simple oxides on GaN. A change of insulator within one group's values was 0.63 eV off, against 1.03 eV for predicting no change, but among the metal oxides alone it was hardly better than predicting no change. Barriers for electrons failed the same check (1.6 eV off, no better than no change), and oxynitrides, the interface's own dipole and the other properties are unchecked.", "properties": {"barrier for holes": {"bar": "missed, with an error in a change of 0.63 eV, where 0.5 was allowed and predicting no change gives 1.03", "least_change_taken_as_resolved": "0.65 eV"}}, "failed": {"barrier for electrons": "an error in a change of 1.63 eV, against a bar of 0.50 and 1.60 for predicting no change"}}, "known_limit": "Against 12 measured cases on GaN and SiC, ten of this method's conduction edges were within about 0.8 eV, as often high as low. MgO's was about 3 eV too low, and that of an oxide of Al and Ti 1.5 eV too high. So a change in the barrier for electrons between insulators was no better than predicting none. Where our DFT code holds a lanthanide's 4f shell in the core, it uses pslibrary's PAW files with an added f projector. That projector was set by agreement with VASP, so a repeat in VASP isn't wholly independent.", "caveats": ["The learned potential treated Nd as La. DFT has Nd with its 4f shell in the core, so the edges leave out any 4f levels.", "By our own rule, a cell is partly crystallised if its cations' strongest Bragg peak is over half a perfect crystal's. Glassy ones have 0.15 to 0.4 of it, and some lie between.", "The hybrid's gaps of these glasses can miss those of real films by about 2 eV either way. Silica's is 9.9 eV against a measured 8.9 (Afanas'ev and Stesmans, 2000), and MgO's barriers on GaN are 2.3 eV for holes and 0.1 for electrons, against a measured 1.2 and 2.8 (Supardan and colleagues, 2019)."], "quench_ps": 13.8, "partly_crystallised": false, "density_g_cm3": 8.349, "optical_permittivity_zz": 4.087, "gap_ev": {"r2scan": 4.626, "hse06": 5.66, "dielectric_dependent_pbe0": 6.358, "dielectric_dependent_pbe0_with_vibrations": 6.102}, "cations": {"Hf": {"anions_around": 6.125, "median_bond_angstrom": 2.082}, "Nd": {"anions_around": 7.7, "median_bond_angstrom": 2.483}}, "largest_force_left_ev_angstrom": 0.043, "structure_from_learned_potential": {"lattice_angstrom": [[11.104, 0.0, 0.0], [0.0, 11.104, 0.0], [0.0, 0.0, 11.104]], "sites_fractional": [["O", 0.2289, 0.7877, 0.8326], ["Hf", 0.2477, 0.9462, 0.751], ["O", 0.7623, 0.9386, 0.8773], ["O", 0.3677, 0.8237, 0.6474], ["Hf", 0.4012, 0.8809, 0.4547], ["O", 0.571, 0.8627, 0.5163], ["O", 0.2689, 0.5303, 0.2674], ["Nd", 0.2793, 0.6976, 0.0291], ["O", 0.5722, 0.4952, 0.8734], ["O", 0.431, 0.4516, 0.4744], ["O", 0.8801, 0.1837, 0.3196], ["O", 0.5607, 0.7727, 0.8704], ["O", 0.1451, 0.2141, 0.333], ["O", 0.8848, 0.6408, 0.2306], ["Hf", 0.5475, 0.3066, 0.3876], ["Hf", 0.8008, 0.3669, 0.8578], ["O", 0.2286, 0.0818, 0.8775], ["O", 0.1821, 0.267, 0.5606], ["Hf", 0.295, 0.4051, 0.6027], ["O", 0.8391, 0.8813, 0.5652], ["O", 0.9502, 0.3268, 0.595], ["O", 0.1261, 0.3013, 0.0396], ["Hf", 0.5121, 0.1427, 0.6751], ["Hf", 0.9279, 0.8883, 0.8789], ["Hf", 0.0011, 0.2649, 0.4293], ["O", 0.8073, 0.1974, 0.7929], ["O", 0.8073, 0.5109, 0.9709], ["O", 0.984, 0.0675, 0.9292], ["O", 0.6179, 0.6367, 0.384], ["O", 0.7991, 0.0728, 0.0968], ["O", 0.0171, 0.8515, 0.3825], ["O", 0.3763, 0.5475, 0.7059], ["Nd", 0.7424, 0.0609, 0.484], ["Hf", 0.9052, 0.6454, 0.0524], ["O", 0.4058, 0.0546, 0.5497], ["O", 0.4121, 0.2814, 0.9955], ["Hf", 0.7142, 0.1036, 0.927], ["O", 0.6058, 0.2113, 0.5377], ["O", 0.2388, 0.359, 0.7854], ["Hf", 0.1296, 0.4467, 0.9155], ["Nd", 0.5903, 0.5104, 0.6075], ["O", 0.7106, 0.6948, 0.0398], ["O", 0.1802, 0.5341, 0.5548], ["O", 0.1193, 0.578, 0.7847], ["O", 0.7611, 0.408, 0.2101], ["Nd", 0.5791, 0.847, 0.1199], ["Nd", 0.9222, 0.9314, 0.2194], ["O", 0.5565, 0.1794, 0.8498], ["O", 0.6305, 0.181, 0.2886], ["O", 0.6366, 0.0127, 0.6793], ["Nd", 0.9644, 0.5275, 0.6418], ["Hf", 0.8139, 0.5142, 0.3496], ["Nd", 0.1304, 0.668, 0.3649], ["O", 0.2054, 0.7832, 0.1983], ["O", 0.9778, 0.3741, 0.8369], ["Nd", 0.2908, 0.3292, 0.1926], ["O", 0.6549, 0.7083, 0.6693], ["Hf", 0.7017, 0.6532, 0.8519], ["Hf", 0.4336, 0.5848, 0.3224], ["O", 0.0379, 0.9304, 0.7435], ["Hf", 0.2567, 0.1321, 0.46], ["O", 0.5721, 0.0401, 0.0336], ["Hf", 0.4122, 0.3965, 0.8586], ["Hf", 0.4192, 0.0934, 0.9641], ["O", 0.4484, 0.3219, 0.6865], ["Hf", 0.7656, 0.2249, 0.1868], ["Hf", 0.7226, 0.7676, 0.4699], ["O", 0.1219, 0.7606, 0.5787], ["Hf", 0.2393, 0.6704, 0.6852], ["Hf", 0.5444, 0.8581, 0.7129], ["Hf", 0.1243, 0.1233, 0.0221], ["O", 0.2496, 0.9679, 0.3821], ["O", 0.346, 0.71, 0.4251], ["O", 0.302, 0.1165, 0.1116], ["O", 0.071, 0.5744, 0.0338], ["Hf", 0.0178, 0.9129, 0.5514], ["O", 0.7251, 0.2817, 0.0075], ["O", 0.3052, 0.4956, 0.9706], ["Nd", 0.6136, 0.4955, 0.0874], ["O", 0.7406, 0.8853, 0.3336], ["O", 0.372, 0.9009, 0.0441], ["O", 0.9603, 0.8199, 0.0439], ["O", 0.1054, 0.0111, 0.158], ["Hf", 0.2799, 0.9478, 0.1987], ["O", 0.9618, 0.0951, 0.5255], ["O", 0.4723, 0.6548, 0.1566], ["O", 0.8745, 0.7108, 0.8478], ["O", 0.6899, 0.414, 0.446], ["O", 0.494, 0.4173, 0.2455], ["O", 0.1767, 0.0254, 0.6031], ["O", 0.4238, 0.9988, 0.7932], ["Nd", 0.0227, 0.1796, 0.7237], ["O", 0.382, 0.2304, 0.3743], ["O", 0.9727, 0.4386, 0.3798], ["O", 0.4483, 0.9059, 0.2819], ["O", 0.8431, 0.6281, 0.4935], ["O", 0.765, 0.4943, 0.7337]]}, "structure_after_r2scan": {"lattice_angstrom": [[10.99, -0.145, 0.135], [-0.145, 10.95, 0.412], [0.135, 0.412, 11.148]], "sites_fractional": [["O", 0.2367, 0.7959, 0.8154], ["Hf", 0.2628, 0.9653, 0.736], ["O", 0.7613, 0.9277, 0.9382], ["O", 0.3755, 0.8317, 0.6291], ["Hf", 0.4304, 0.8347, 0.4325], ["O", 0.5808, 0.9027, 0.5086], ["O", 0.2521, 0.5148, 0.2713], ["Nd", 0.2454, 0.696, 0.0178], ["O", 0.5685, 0.502, 0.8818], ["O", 0.4207, 0.4358, 0.4711], ["O", 0.8728, 0.2442, 0.3498], ["O", 0.5693, 0.7742, 0.8648], ["O", 0.1498, 0.214, 0.3396], ["O", 0.8954, 0.6642, 0.2447], ["Hf", 0.5417, 0.3073, 0.3841], ["Hf", 0.7911, 0.3641, 0.8502], ["O", 0.2353, 0.0831, 0.8716], ["O", 0.177, 0.2577, 0.563], ["Hf", 0.2904, 0.3947, 0.6116], ["O", 0.8304, 0.8831, 0.5693], ["O", 0.9447, 0.3404, 0.6022], ["O", 0.1218, 0.2867, 0.0455], ["Hf", 0.5275, 0.1577, 0.69], ["Hf", 0.9241, 0.8806, 0.8786], ["Hf", 0.0169, 0.2803, 0.45], ["O", 0.8088, 0.1883, 0.8106], ["O", 0.8131, 0.5158, 0.941], ["O", 0.9842, 0.0578, 0.9335], ["O", 0.5591, 0.6802, 0.4215], ["O", 0.8275, 0.0921, 0.1243], ["O", 0.025, 0.8621, 0.3829], ["O", 0.3763, 0.5531, 0.6977], ["Nd", 0.7502, 0.0701, 0.4819], ["Hf", 0.8953, 0.6131, 0.07], ["O", 0.3714, 0.1134, 0.611], ["O", 0.417, 0.2844, 0.9965], ["Hf", 0.7252, 0.1005, 0.9643], ["O", 0.612, 0.2225, 0.5343], ["O", 0.236, 0.3537, 0.7922], ["Hf", 0.1222, 0.4378, 0.9173], ["Nd", 0.5812, 0.5187, 0.5889], ["O", 0.7136, 0.6739, 0.0416], ["O", 0.1725, 0.5217, 0.5716], ["O", 0.1223, 0.5844, 0.7936], ["O", 0.8077, 0.4503, 0.1804], ["Nd", 0.5661, 0.8217, 0.0731], ["Nd", 0.9245, 0.895, 0.2081], ["O", 0.5722, 0.1765, 0.8631], ["O", 0.644, 0.213, 0.2744], ["O", 0.6497, 0.0216, 0.6806], ["Nd", 0.9635, 0.5448, 0.6547], ["Hf", 0.8351, 0.5132, 0.3514], ["Nd", 0.1187, 0.6574, 0.3748], ["O", 0.1981, 0.7658, 0.2003], ["O", 0.9719, 0.3728, 0.8345], ["Nd", 0.2892, 0.3178, 0.1878], ["O", 0.6418, 0.7115, 0.6596], ["Hf", 0.7022, 0.649, 0.8364], ["Hf", 0.411, 0.5791, 0.3083], ["O", 0.0334, 0.9485, 0.7409], ["Hf", 0.2633, 0.1228, 0.4581], ["O", 0.5702, 0.0366, 0.0561], ["Hf", 0.408, 0.4103, 0.8611], ["Hf", 0.4245, 0.0903, 0.9672], ["O", 0.4651, 0.3385, 0.7], ["Hf", 0.7954, 0.2501, 0.191], ["Hf", 0.7205, 0.7782, 0.4734], ["O", 0.0855, 0.7351, 0.5853], ["Hf", 0.2409, 0.676, 0.6732], ["Hf", 0.5464, 0.868, 0.7046], ["Hf", 0.1288, 0.1104, 0.0198], ["O", 0.3061, 0.9661, 0.3766], ["O", 0.3177, 0.6866, 0.438], ["O", 0.3041, 0.1067, 0.1121], ["O", 0.0609, 0.5499, 0.0416], ["Hf", 0.0126, 0.9065, 0.5529], ["O", 0.7266, 0.2907, 0.0172], ["O", 0.295, 0.4985, 0.9711], ["Nd", 0.6097, 0.4814, 0.083], ["O", 0.7574, 0.9006, 0.3377], ["O", 0.3608, 0.8959, 0.0323], ["O", 0.9739, 0.7858, 0.0269], ["O", 0.1071, 0.9918, 0.1586], ["Hf", 0.2853, 0.9286, 0.1988], ["O", 0.9596, 0.1026, 0.5356], ["O", 0.4594, 0.6365, 0.1336], ["O", 0.8648, 0.7292, 0.802], ["O", 0.6712, 0.4456, 0.4093], ["O", 0.481, 0.4204, 0.2412], ["O", 0.1805, 0.9902, 0.5748], ["O", 0.4398, 0.9932, 0.8002], ["Nd", 0.0088, 0.1765, 0.7312], ["O", 0.3923, 0.2097, 0.3535], ["O", 0.0006, 0.4638, 0.3896], ["O", 0.4501, 0.8446, 0.2551], ["O", 0.8258, 0.6258, 0.489], ["O", 0.7499, 0.4923, 0.7202]]}, "run_times": ["r²SCAN and HSE06 on the channel's crystal in our DFT code (8 atoms): 8 s on 16 vCPUs (Intel Xeon).", "melt, quench and vibrations of the glass with PET-MAD, 6 runs (97 atoms): 1,496 to 2,676 s each on 4 vCPUs (AMD EPYC).", "r²SCAN relaxation of the glass in our DFT code, 6 runs (97 atoms): 206 to 702 s each on 16 vCPUs (AMD EPYC, Intel Xeon).", "levels of the glass in our DFT code, once with HSE06 and twice with dielectric-dependent PBE0, 6 runs (97 atoms): 371 to 950 s each on 16 vCPUs (AMD EPYC, Intel Xeon).", "melt and quench of the insulator on the channel with PET-MAD, 10 runs (274 atoms): 667 to 1,677 s each on 16 vCPUs (AMD EPYC, Intel Xeon).", "r²SCAN relaxation of the stack in our DFT code, 10 runs (370 atoms): 301 to 1,087 s each on 16 vCPUs (AMD EPYC, Intel Xeon)."]}